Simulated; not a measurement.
{"formula": "Pd3InSb2", "space_group": "Cmcm", "property": "orbital make-up of the electronic states", "method": {"name": "r²SCAN, with Löwdin's projections of the states", "program": "our DFT code", "known_error": "In our tests on 61 crystals, our DFT code and VASP agreed within 0.05 eV on a centre and 1 point on a share nine times in ten, but another choice of orbitals often changes a share by 10 to 60% of itself, and typically moves a centre by 0.1 eV, or by 0.3 for an early metal's d and 0.7 for a metal's p."}, "notes": ["Our DFT code projects the states on free atoms' orbitals, made orthogonal by Löwdin's method, and our own script averages over energy, so counts and shares are approximate.", "A shell's centre is the mean energy of the middle 80% of its filled states, over all its element's atoms, and its marks are the means around their 10% and 90% points. Its count includes its share of the bonds, so a formally empty shell has one too.", "Energies are from the Fermi level, and states are counted down to −12 eV, or −17 for In 5s, In 5p, Sb 5s and Sb 5p. A shell may have gaps between its marks, so its centre is a mean and needn't be a level. Weight in a distant band can pull a mark far out, and the centre too.", "Densities of states are of both spins, and are converged to about 5%, except beside narrow peaks and in dips. Those at the Fermi level are averaged over about 0.1 eV, so beside a steep edge they take in its tail.", "The rest of the states lies in shells that aren't named, such as most elements' outer s, or in no orbital, as between the atoms. Most metals' empty p shells aren't projected on, so their neighbours' counts and shares take in part of that weight.", "These states are calculated without spin–orbit coupling, which would split In 5p and Sb 5p."], "values": {"filled_shells": {"Pd 4d": {"electrons_per_atom": 9.3, "centre_eV": -3.46, "lower_mark_eV": -5.1, "upper_mark_eV": -2.0}, "In 5s": {"electrons_per_atom": 1.3, "centre_eV": -5.62, "lower_mark_eV": -7.2, "upper_mark_eV": -1.5}, "In 5p": {"electrons_per_atom": 1.8, "centre_eV": -3.24, "lower_mark_eV": null, "upper_mark_eV": -0.5}, "Sb 5s": {"electrons_per_atom": 1.6, "centre_eV": -9.66, "lower_mark_eV": -11.1, "upper_mark_eV": -3.3}, "Sb 5p": {"electrons_per_atom": 3.2, "centre_eV": -3.53, "lower_mark_eV": -5.9, "upper_mark_eV": -0.6}}, "states_at_the_fermi_level_per_eV_per_atom": 0.39, "mean_states_per_eV_per_atom_in_ranges_from_the_fermi_level": {"−1.5 to 0 eV": 0.46, "−0.3 to 0 eV": 0.51, "0 to 0.3 eV": 0.29, "0 to 1.5 eV": 0.35}, "shares_at_the_fermi_level_percent": {"Sb 5p": 38, "Pd 4d": 35, "In 5p": 13, "Sb 5s": 5, "In 5s": 4, "the rest": 6}, "states_at_the_fermi_level_per_eV_per_atom_of_its_element": {"Pd 4d": 0.27, "In 5s": 0.09, "In 5p": 0.3, "Sb 5s": 0.059, "Sb 5p": 0.44}}, "structure": {"cell": {"a": 12.297, "b": 6.941, "c": 5.711}, "sites": [["Pd", "4a", 0, 0, 0], ["Pd", "8e", 0.327, 0, 0], ["In", "4c", 0, 0.3487, 0.25], ["Sb", "8g", 0.1614, 0.8307, 0.25]], "relaxed_in": "r²SCAN", "starting_structure": "a calculated one from the Alexandria database"}, "ground_state": {"method": "r²SCAN", "program": "our DFT code", "energy_above_hull_meV_per_atom": 0, "magnetic_order": "none"}, "notes_on_the_results": {"notes": ["Part of In 5p lies far down, among the s bands, which pull its lower mark down to −7.8 eV, so that isn't given as a value.", "Within 1.5 eV of the Fermi level the density of states, per eV and atom and averaged over about 0.1 eV, is highest (0.54) at −0.15 eV. Within 1.5 eV of the Fermi level it is lowest (0.28) at +1.45 eV."]}, "run_times": {"this_property": ["Our DFT code, r²SCAN single point with density of states (12 atoms, 6×6×6 k-mesh, 1,452-point k-mesh for the density of states): 43 s on 16 vCPUs (AMD EPYC)."]}}